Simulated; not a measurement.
{"formula": "MgVO3", "space_group": "Cmcm", "property": "effective masses", "method": {"name": "r²SCAN+U without spin–orbit coupling or phonons, as the bare bands' conductivity masses, averaged over each edge's carriers at 300 K", "program": "The DFT code and BoltzTraP2 26.3.1"}, "notes": ["A carrier's mass is the harmonic mean over directions.", "The distance to the next band is the least at one k-point, among the states within 0.1 eV of the edge.", "The moments are held in their order, which a real crystal may have lost at 300 K. Another order, even of nearly the same energy, can halve or double a heavy mass.", "Values are capped at 50 mₑ. A heavier mass is only rough, and the interpolation's noise can make it far too light.", "These masses can depend strongly on the U, and with the same U two codes differed by a quarter in one of our tests. Real carriers in such a crystal may hop as small polarons, which are left out.", "The remaining notes are on the crystal's structure and ground state.", "r²SCAN+U can choose the wrong magnetic order, or give one to a crystal that really has none.", "A U can give moments to a compound with one d electron that really has none, as it does the metal SrVO₃, and VO₂, whose ions really pair."], "caution": "Some of these results are doubtful; see the notes after them.", "values": {"electron_mass_mₑ": 4.6, "electron_masses_by_direction_mₑ": {"along c": 1.7, "along a": 32, "along b": 39}, "electron_density_of_states_mass_mₑ": 8.1, "effective_density_of_conduction_states_at_300_K_per_cm3": 5.8e+20, "distance_to_the_next_conduction_band_of_its_spin_eV": 0.1, "hole_mass_mₑ": 48, "hole_masses_by_direction_mₑ": {"along c": 17, "along a": "over 50", "along b": "over 50"}, "hole_density_of_states_mass_mₑ": 36, "effective_density_of_valence_states_at_300_K_per_cm3": 5.4e+21, "distance_to_the_next_valence_band_of_its_spin_eV": 0.0}, "structure": {"cell": {"a": 5.258, "b": 10.104, "c": 5.229}, "sites": [["Mg", "4c", 0, 0.0743, 0.25], ["V", "4c", 0, 0.4294, 0.25], ["O", "4c", 0, 0.2663, 0.25], ["O", "8e", 0.2623, 0, 0]], "relaxed_in": "r²SCAN+U (U = 1 eV on V)", "starting_structure": "a measured one from the Crystallography Open Database"}, "ground_state": {"method": "r²SCAN+U", "program": "dft", "energy_above_hull_meV_per_atom": 0, "magnetic_order": "antiferromagnetic", "kind_of_order_is_decided_in_this_method": false}, "notes_on_the_results": {"notes": ["Holes: 17.2 mₑ along c, 250 along a and over 3800 along b, with a harmonic mean of 48.1. Their density-of-states mass, with all bands and valleys, is 35.7 mₑ. At the edge's own wavevector, the next band of its spin lies 0.12 eV lower. Among the states within 0.1 eV of the edge, that vertical distance falls to zero.", "HSE06 puts a band edge in another valley, so the masses may differ from these.", "The magnetic cell is twice as large as the crystal's primitive cell. That folds the bands, so the next band can be the same one, brought from another wavevector.", "The remaining notes are on the crystal's structure and ground state.", "The crystal's relaxation began in space group Cmc2_1 with 10 atoms in the primitive cell, and ended within 0.03 Å of the higher symmetry of space group Cmcm.", "The magnetic order is undecided, since the lowest states are too close to rank with confidence.", "The gap depends on the order: in r²SCAN+U and on the same k-points, another state, with a net moment of 1.0 μB per formula unit, has a gap that is 0.14 eV narrower."], "on_the_method": {"known_error": "We have no test on magnets or on bands as narrow as its electrons' and holes', whose masses depend strongly on the functional and the U, and whose real carriers often hop as small polarons."}}, "run_times": {"this_property": ["r²SCAN+U single point with band energies, 6 runs (20 atoms, 144 k-points, spin-polarised): from 39 s (bands at 2 k-points) to 69 s (bands at 320 k-points) on 16 vCPUs, summing to 5.8 min.", "BoltzTraP2, band interpolation and Boltzmann transport (20 atoms, 14 bands, 573 irreducible k-points): 9 s on 4 vCPUs (AMD EPYC).", "Together these used 93 vCPU-minutes."]}}